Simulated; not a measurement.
{"title": "On fluorinated α-Al₂O₃(0001), with 15.3 F per nm², BI₃ hands one I to one Al atom, and leaves with one of the surface's halogen atoms", "sort": "barrier of a ligand exchange", "process": "A model of a step in thermal atomic layer etching. Materials and reagents are varied systematically, so this pair needn't be a known or workable etch.", "equation": "F* + BI₃ → I* + BFI₂", "notation": "A star marks what is bound to the surface. Each gas is the one written molecule, though some would condense or form dimers, as those of Al and Ga do strongly.", "surface": "fluorinated α-Al₂O₃(0001), with 15.3 F per nm². The reacting atom is one of the top Al atoms, chosen for its bonds to F. It starts with 3 O and 3 F as neighbours, of which no F is terminal. Only paths that hand the ligand to that atom were searched.", "series": [{"series": "On fluorides and fluorinated surfaces, BI₃ hands one I to a metal atom, and leaves with one of the surface's halogen atoms", "what_changes": "the surface", "here": "fluorinated α-Al₂O₃(0001), with 15.3 F per nm²"}, {"series": "On fluorinated α-Al₂O₃(0001), with 15.3 F per nm², a reagent hands one I to one Al atom, and leaves with one of the surface's halogen atoms", "what_changes": "the reagent", "here": "BI₃"}, {"series": "On fluorinated α-Al₂O₃(0001), with 15.3 F per nm², BL₃ hands one L to one Al atom, and leaves with one of the surface's halogen atoms", "what_changes": "the ligand L", "here": "I"}], "method": {"slab": "The slab was cut from the bulk crystal, with 4 Al–O₃–Al layers, of which the lowest is held. Each outer Al and its three O were replaced by three F. Its back has the same ending, which is held too. For this record DFT relaxed all but the 28 held atoms of the slab's 126 (Al₄₂O₄₂F₄₂), in a periodic cell of 12.58 by 12.58 Å at 120° (1.37 nm²) that is 22.5 Å high.", "dft": "Plane-wave PAW DFT, with a cutoff of 570 eV (around which the plane waves fade out), the Γ point alone, Gaussian smearing of 0.02 eV and a dipole correction. Each gas is one molecule in a box, at the same cutoff. Structures were converged on r²SCAN+rVV10's own forces, to 0.03 eV/Å unless a doubt says otherwise, by our optimiser, in which a learned potential only chooses the next point. Each energy is then a single point with a search for lower electronic states, magnetic ones included. The values in HSE06-D3(BJ), rev-vdW-DF2, RPBE and ωB97M-V are such single points on r²SCAN+rVV10's structures, and not those methods' own minima or saddles. RPBE has no dispersion term, so can put a state that dispersion binds, as it does a large adsorbed molecule, far too high.", "search": "Paths were searched with the potential PET-MAD (PET-MAD-S 1.6, learned from r²SCAN without spin), with D3(BJ) added. From 48 choices of reacting atoms it relaxed 191 poses with the bonds half made, tried to climb from 18 of them to saddles, and drove the bonds from 20 other starts, and found 32 paths, repeats included. The choices were of these sorts: B goes to a bridging F of the same Al atom; B goes to a bridging F that isn't bonded to that Al atom. 3 of the lowest paths were then tried in DFT. The record gives one that runs downhill from the gas if there is one, and otherwise the lowest, preferring those without side reactions. Each saddle has a negative curvature in DFT, and was followed down on both sides. A lower path, or another reaction altogether, may exist. Any barrier between the gas and the path's start wasn't searched for in DFT. Where a path's products lie above its saddle, it was ranked mostly by their energy in the potential. The potential also searched for deeper bound states, from about 30 starts in which the ligand had already passed. By the potential, none was deep enough for its rise to the products to exceed the path's largest.", "zero_point_terms": "They are harmonic, from the vibrations of 12 atoms at and around the reacting bonds, with all the others held.", "warnings": "The optimiser's points go through the program's interface for dynamics, which can warn of a trajectory's energy whenever the search jumps to an unrelated structure. A real change of electronic state at a given structure shows against its single point, and is then listed as a doubt."}, "known_errors": ["This sort missed our check against the temperatures at which chlorosilanes begin to exchange Cl for F on fluoride powders, which tests only an order. Over 14 cases, the path's highest point over the free reagent in r²SCAN+rVV10 put 16 of 22 like pairs (73%) in the measured order, where the mark was 75% and chance gives 50%. No other reagent or sort of surface was tested. Si(CH₃)₄, which doesn't react, lay above SiCl₄ on 5 of the 5 fluorides that have both values, where the mark was 5 of 6. No single step's measured barrier was found.", "A search with twice the effort and another seed led DFT to a highest saddle or a product over 0.1 eV lower in 8 of 28 repeated cases (by up to 1.19 eV), and to another sort of outcome in 3. On bare oxides alone, it found a lower one in 4 of 7. A finer k-mesh changed 14 cases' energies by 0.003 eV on average (0.4% of their mean size), and by at most 0.01.", "Molecules and crystals passed our check of the changes between like cases, against measured or tabulated enthalpies, which include the vibrations that these energies lack. r²SCAN+rVV10's mean errors, with their shares of the enthalpies' mean size, were 0.17 eV (5%) for 19 sublimations of halides, 0.10 eV (9%) for 13 gaseous dimers and adducts, 0.31 eV (33%) for 9 gas reactions that each exchange two to four F for Cl (half of it from InF₃ alone) and 0.33 eV (35%) for 4 reactions that form gaseous acetylacetonates. In the first two groups its values mostly lie above the enthalpies. On r²SCAN+rVV10's structures the four shares were 4, 8, 50 and 52% in HSE06-D3(BJ); 11, 10, 39 and 46% in rev-vdW-DF2; 43, 42, 41 and 53% in RPBE; 4, 5, 35 and 24% in ωB97M-V.", "Energies are electronic ones, extrapolated to no smearing, with no zero-point, thermal or entropy terms and no spin–orbit coupling. They hold for this slab and coverage, and the slab's size wasn't varied for this case."], "doubts": ["Its metal atoms are sixfold, under a closed layer of bridging F, so it's probably far less reactive than a rough fluorinated surface.", "Some of these results are doubtful; see the notes after them."], "reacting_bonds": {"site_and_mechanism": "B goes to a bridging F of the same Al atom", "bonds_to_form": ["I128–Al104", "B127–F116"], "bonds_to_break": ["B127–I128"], "bonds_free_to_break_or_stay": ["F116–Al104"]}, "outcome": "One saddle was found on the path.", "values": [{"quantity": "barrier", "definition": "The energy of the saddle less that of the path's start.", "eV": {"r²SCAN+rVV10": 2.91, "HSE06-D3(BJ)": 2.87, "rev-vdW-DF2": 2.78, "RPBE": 2.99, "ωB97M-V": 2.79}, "agreement": "The slab's 4 methods with dispersion span 0.13 eV, or 4% of r²SCAN+rVV10's value.", "zero_point_term_to_add_eV": {"r²SCAN+rVV10": -0.02}}, {"quantity": "saddle's energy from the gas", "definition": "The energy of the saddle less that of the reactants apart. It's negative where the saddle lies below the gas's level.", "eV": {"r²SCAN+rVV10": 2.51, "HSE06-D3(BJ)": 2.23, "rev-vdW-DF2": 2.44, "RPBE": 3.21, "ωB97M-V": 2.33}, "agreement": "The slab's 4 methods with dispersion agree on the sign, and span 0.28 eV, or 11% of r²SCAN+rVV10's value. RPBE, without dispersion, has the same sign as r²SCAN+rVV10.", "zero_point_term_to_add_eV": {"r²SCAN+rVV10": -0.02}}, {"quantity": "reverse barrier", "definition": "The energy of the saddle less that of the path's end.", "eV": {"r²SCAN+rVV10": 0.81, "HSE06-D3(BJ)": 0.78, "rev-vdW-DF2": 0.94, "RPBE": 1.52, "ωB97M-V": 0.84}, "agreement": "The slab's 4 methods with dispersion span 0.16 eV, or 20% of r²SCAN+rVV10's value.", "zero_point_term_to_add_eV": {"r²SCAN+rVV10": -0.02}}, {"quantity": "largest rise", "definition": "Each method's own largest rise from one state to a later one, between the reactants and the products, among the states that it calculated. In r²SCAN+rVV10 it's from the path's start to the saddle.", "eV": {"r²SCAN+rVV10": 2.91, "HSE06-D3(BJ)": 2.87, "rev-vdW-DF2": 2.78, "RPBE": 3.21, "ωB97M-V": 2.79}, "agreement": "The slab's 4 methods with dispersion span 0.13 eV, or 4% of r²SCAN+rVV10's value.", "zero_point_term_to_add_eV": {"r²SCAN+rVV10": -0.02}}, {"quantity": "adsorption energy", "definition": "The energy of the path's start less that of the reactants apart. It's negative where the gas binds, before it reacts. Only places near the reacting sites were searched.", "eV": {"r²SCAN+rVV10": -0.4, "HSE06-D3(BJ)": -0.64, "rev-vdW-DF2": -0.35, "RPBE": 0.22, "ωB97M-V": -0.46}, "agreement": "The slab's 4 methods with dispersion agree on the sign, and span 0.29 eV, or 72% of r²SCAN+rVV10's value. RPBE, without dispersion, has the opposite sign to r²SCAN+rVV10.", "zero_point_term_to_add_eV": {"r²SCAN+rVV10": 0.01}}, {"quantity": "reaction energy", "definition": "The energy of the products apart less that of the reactants apart. It's negative where the step releases energy. The surface after was relaxed from this path's end, and may not be in its lowest form.", "eV": {"r²SCAN+rVV10": 2.22, "HSE06-D3(BJ)": 2.09, "rev-vdW-DF2": 1.9, "RPBE": 1.38, "ωB97M-V": 2.04}, "agreement": "The slab's 4 methods with dispersion agree on the sign, and span 0.32 eV, or 14% of r²SCAN+rVV10's value. RPBE, without dispersion, has the same sign as r²SCAN+rVV10.", "zero_point_term_to_add_eV": {"r²SCAN+rVV10": -0.01}}, {"quantity": "reaction energy before anything leaves", "definition": "The energy of the path's end less that of the reactants apart.", "eV": {"r²SCAN+rVV10": 1.71, "HSE06-D3(BJ)": 1.46, "rev-vdW-DF2": 1.49, "RPBE": 1.7, "ωB97M-V": 1.49}, "agreement": "The slab's 4 methods with dispersion agree on the sign, and span 0.25 eV, or 15% of r²SCAN+rVV10's value. RPBE, without dispersion, has the same sign as r²SCAN+rVV10.", "zero_point_term_to_add_eV": {"r²SCAN+rVV10": 0.0}}, {"quantity": "desorption energy of what leaves", "definition": "The energy of the products apart less that of the path's end. It includes the surface's relaxation afterwards, and no barrier to it was searched for.", "eV": {"r²SCAN+rVV10": 0.51, "HSE06-D3(BJ)": 0.63, "rev-vdW-DF2": 0.4, "RPBE": -0.32, "ωB97M-V": 0.55}, "agreement": "The slab's 4 methods with dispersion agree on the sign, and span 0.23 eV, or 45% of r²SCAN+rVV10's value. RPBE, without dispersion, has the opposite sign to r²SCAN+rVV10.", "zero_point_term_to_add_eV": {"r²SCAN+rVV10": -0.01}}, {"quantity": "reaction energy once the surface has settled", "definition": "The same equation's energy, with the surface after in the lowest form that a separate search found for the ligand on that atom. It was relaxed by DFT, at a cutoff of 570 eV throughout, and no path to it was calculated. This record's doubts don't cover that form.", "eV": {"r²SCAN+rVV10": 1.14, "rev-vdW-DF2": 1.11, "RPBE": 1.38, "HSE06-D3(BJ)": 0.88, "ωB97M-V": 0.96}, "agreement": "The slab's 4 methods with dispersion agree on the sign, and span 0.26 eV, or 23% of r²SCAN+rVV10's value. RPBE, without dispersion, has the same sign as r²SCAN+rVV10."}], "rate_constants": {"about": "log₁₀ of rates in s⁻¹ over one saddle at one site, by harmonic transition-state theory. Each takes its method's energies, and r²SCAN+rVV10's quantum vibrations of the atoms that the zero-point terms cover, with those under 50 cm⁻¹ raised to that. The spread is that of the methods with dispersion. It isn't the whole error, since tunnelling, other paths, anharmonic motion and the other atoms' entropy are left out. None is given where a barrier is too low for the theory, or from a molecule that the method binds by under 3kT. They haven't been checked against measurements, and aren't rates of growth or etching.", "tables": [{"of": "From the gas over the saddle. It's for a free site and an ideal gas at 1 Torr, and holds while adsorbed molecules mostly desorb again. None is given where they would mostly fill the site.", "rates": [{"celsius": 150, "log10_per_second": {"r²SCAN+rVV10": -30.0, "HSE06-D3(BJ)": -26.7, "rev-vdW-DF2": -29.1, "RPBE": -38.3, "ωB97M-V": -27.8}, "spread_in_decades": 3.3}, {"celsius": 250, "log10_per_second": {"r²SCAN+rVV10": -24.1, "HSE06-D3(BJ)": -21.4, "rev-vdW-DF2": -23.3, "RPBE": -30.8, "ωB97M-V": -22.3}, "spread_in_decades": 2.7}, {"celsius": 350, "log10_per_second": {"r²SCAN+rVV10": -20.0, "HSE06-D3(BJ)": -17.8, "rev-vdW-DF2": -19.4, "RPBE": -25.7, "ωB97M-V": -18.6}, "spread_in_decades": 2.2}]}, {"of": "From the path's start over the saddle. The molecule can desorb instead, so this doesn't rank gases by how readily they react.", "rates": [{"celsius": 150, "log10_per_second": {"r²SCAN+rVV10": -21.7, "HSE06-D3(BJ)": -21.2, "rev-vdW-DF2": -20.2, "RPBE": null, "ωB97M-V": -20.3}, "spread_in_decades": 1.5}, {"celsius": 250, "log10_per_second": {"r²SCAN+rVV10": -15.1, "HSE06-D3(BJ)": -14.7, "rev-vdW-DF2": -13.9, "RPBE": null, "ωB97M-V": -13.9}, "spread_in_decades": 1.2}, {"celsius": 350, "log10_per_second": {"r²SCAN+rVV10": -10.6, "HSE06-D3(BJ)": -10.3, "rev-vdW-DF2": -9.6, "RPBE": null, "ωB97M-V": -9.6}, "spread_in_decades": 1.0}]}, {"of": "Backwards from the path's end over the saddle. The molecule can desorb instead, so this doesn't rank gases by how readily they react.", "rates": [{"celsius": 150, "log10_per_second": {"r²SCAN+rVV10": 2.3, "HSE06-D3(BJ)": 2.6, "rev-vdW-DF2": 0.7, "RPBE": null, "ωB97M-V": 1.9}, "spread_in_decades": 1.9}, {"celsius": 250, "log10_per_second": {"r²SCAN+rVV10": 4.1, "HSE06-D3(BJ)": 4.3, "rev-vdW-DF2": 2.7, "RPBE": null, "ωB97M-V": 3.7}, "spread_in_decades": 1.6}, {"celsius": 350, "log10_per_second": {"r²SCAN+rVV10": 5.3, "HSE06-D3(BJ)": 5.5, "rev-vdW-DF2": 4.2, "RPBE": null, "ωB97M-V": 5.0}, "spread_in_decades": 1.3}]}]}, "states": {"about": "All of these are r²SCAN+rVV10's, unless a key names another method. An atom's number is its place in the cell, and a bonded neighbour is any atom within about 1.3 times the sum of the covalent radii, which at a saddle can be a mere contact. Energies count from the surface before the step, with any arriving gas far away. An imaginary wavenumber is from DFT's curvature along a direction that the optimiser's model gave, so its size is a lower limit. A slab's gap and edges are those of the whole thin slab at its k-points, surface states and underside included, so they aren't the material's own. Where a molecule has no bound empty level, its LUMO is a state of its box. The dipole is the whole cell's, and is positive where its positive end is on top.", "in_order": [{"state": "the surface before the step", "is": "a minimum", "lengths_Å": {"F116–Al104": 1.76}, "bonded_neighbours_Å": {"Al104": "F113 1.76, F116 1.76, F120 1.76, O79 1.92, O74 1.92, O73 1.92", "F116": "Al104 1.76, Al96 1.84"}, "bader_charges_e": {"Al104": 2.62, "F116": -0.89}, "gap_eV": {"r²SCAN+rVV10": 7.71, "HSE06-D3(BJ)": 8.7}, "band_edges_from_the_vacuum_eV": {"r²SCAN+rVV10": {"highest_filled": -9.32, "lowest_empty": -1.61}, "HSE06-D3(BJ)": {"highest_filled": -10.19, "lowest_empty": -1.5}}, "dipole_e_Å": -0.04}, {"state": "the arriving gas", "is": "a molecule of BI₃", "lengths_Å": {"B127–I128": 2.12}, "bonded_neighbours_Å": {"B127": "I128 2.12, I130 2.12, I129 2.12", "I128": "B127 2.12"}, "bader_charges_e": {"B127": 0.59, "I128": -0.2}, "homo_lumo_gap_eV": {"r²SCAN+rVV10": 3.44, "HSE06-D3(BJ)": 4.11}}, {"state": "the path's start", "is": "a minimum", "energy_eV": -0.4, "lengths_Å": {"I128–Al104": 4.47, "B127–F116": 3.67, "B127–I128": 2.12, "F116–Al104": 1.76}, "bonded_neighbours_Å": {"Al104": "F120 1.76, F116 1.76, F113 1.76, O79 1.92, O74 1.92, O73 1.92", "F116": "Al104 1.76, Al96 1.84", "B127": "I128 2.12, I129 2.12, I130 2.12", "I128": "B127 2.12"}, "bader_charges_e": {"Al104": 2.62, "F116": -0.9, "B127": 0.6, "I128": -0.18, "sum over the atoms from the gas": 0.05}, "gap_eV": {"r²SCAN+rVV10": 3.44, "HSE06-D3(BJ)": 4.12}, "dipole_e_Å": -0.06}, {"state": "the saddle", "is": "a saddle", "energy_eV": 2.51, "lengths_Å": {"I128–Al104": 2.64, "B127–F116": 1.52, "B127–I128": 2.42, "F116–Al104": 1.92}, "angles_deg": {"B127–I128–Al104": 70, "F116–Al104–I128": 80, "I128–B127–F116": 96, "Al104–F116–B127": 114}, "imaginary_wavenumber_per_cm": 64, "bonded_neighbours_Å": {"Al104": "F120 1.67, F113 1.70, F116 1.92, F110 2.10, O73 2.13, I128 2.64", "F116": "B127 1.52, Al104 1.92", "B127": "F116 1.52, I129 2.16, I130 2.17, I128 2.42", "I128": "B127 2.42, Al104 2.64"}, "bader_charges_e": {"Al104": 2.59, "F116": -0.91, "B127": 0.99, "I128": -0.44}, "gap_eV": {"r²SCAN+rVV10": 3.89, "HSE06-D3(BJ)": 4.58}, "dipole_e_Å": 0.13, "other_bonds_since_the_reactants": "Al104–F110 formed, and O74–Al104, O79–Al104 and Al96–F116 parted"}, {"state": "the path's end", "is": "a minimum", "energy_eV": 1.71, "lengths_Å": {"I128–Al104": 2.43, "B127–F116": 1.33, "B127–I128": 3.86, "F116–Al104": 2.93}, "bonded_neighbours_Å": {"Al104": "F120 1.69, F113 1.71, F110 1.80, I128 2.43", "F116": "B127 1.33", "B127": "F116 1.33, I129 2.12, I130 2.12", "I128": "Al104 2.43"}, "bader_charges_e": {"Al104": 2.53, "F116": -0.88, "B127": 1.25, "I128": -0.72}, "gap_eV": {"r²SCAN+rVV10": 4.26, "HSE06-D3(BJ)": 4.97}, "dipole_e_Å": 0.57, "other_bonds_since_the_reactants": "Al104–F110 formed, and O73–Al104, O74–Al104, O79–Al104, Al95–F110 and Al96–F116 parted"}, {"state": "the surface after the step", "is": "a minimum", "lengths_Å": {"I128–Al104": 2.42}, "bonded_neighbours_Å": {"Al104": "F120 1.69, F113 1.72, F110 1.79, I128 2.42", "I128": "Al104 2.42"}, "bader_charges_e": {"Al104": 2.53, "I128": -0.73}, "gap_eV": {"r²SCAN+rVV10": 5.97, "HSE06-D3(BJ)": 6.53}, "band_edges_from_the_vacuum_eV": {"r²SCAN+rVV10": {"highest_filled": -7.66, "lowest_empty": -1.69}, "HSE06-D3(BJ)": {"highest_filled": -8.12, "lowest_empty": -1.59}}, "dipole_e_Å": 0.48, "other_bonds_since_the_reactants": "Al104–F110 formed, and O73–Al104, O74–Al104, O79–Al104 and Al95–F110 parted"}, {"state": "the leaving gas", "is": "a molecule of BI₂F", "lengths_Å": {"B127–F116": 1.31}, "bonded_neighbours_Å": {"F116": "B127 1.31", "B127": "F116 1.31, I129 2.13, I130 2.13"}, "bader_charges_e": {"F116": -0.85, "B127": 1.3}, "homo_lumo_gap_eV": {"r²SCAN+rVV10": 4.5, "HSE06-D3(BJ)": 5.19}}]}, "structures": {"about": "Positions in Å of the reacting groups and the atoms that hold them, with the vacuum along +z. The minima and saddles are r²SCAN+rVV10's. The slab is periodic in its plane, so two bonded atoms may be printed a cell apart.", "the path's start": "O73 1.11 0.96 10.24; O74 0.28 -1.44 10.24; O79 -1.39 0.48 10.24; Al96 -0.90 -2.59 11.16; Al104 0.00 0.00 11.48; F110 2.57 1.96 12.31; F113 1.52 -0.31 12.30; F116 -1.03 -1.16 12.31; F120 -0.49 1.47 12.31; B127 -0.69 -2.73 15.61; I128 1.00 -1.45 15.58; I129 -2.64 -1.90 15.62; I130 -0.44 -4.83 15.63", "the saddle": "O73 1.13 1.02 10.45; O74 0.28 -1.49 10.21; O79 -1.46 0.52 10.23; Al96 -0.84 -2.60 10.98; Al104 0.70 0.77 12.52; F110 2.47 1.89 12.34; F113 1.81 -0.50 12.29; F116 -0.53 -0.56 13.16; F120 -0.55 1.86 12.37; B127 -0.62 -0.65 14.67; I128 0.95 1.13 15.13; I129 -2.60 -0.13 15.35; I130 0.21 -2.51 15.43", "the path's end": "O73 1.18 1.04 10.20; O74 0.29 -1.50 10.20; O79 -1.45 0.51 10.22; Al96 -0.84 -2.59 10.98; Al104 1.03 1.21 13.24; F110 2.41 2.07 12.47; F113 1.55 -0.21 12.42; F116 -1.00 -0.88 13.57; F120 -0.39 1.64 12.44; B127 -1.48 -1.34 14.72; I128 1.07 1.41 15.66; I129 -3.21 -0.43 15.53; I130 -0.44 -2.92 15.69"}, "notes_on_the_results": {"doubts": ["By the surface after the step, Al104 has lost 3 further bonds and risen 1.8 Å. So this path also pulls that atom from its site, and says little about the step at a more open one.", "This path leaves the surface 1.08 eV above its lowest form, so its reaction energy, and any rise to its products, overstate what the exchange has to cost."]}, "run_times": ["search for a molecule's low forms with the learned potential OrbMol-v2, 2 runs (4 atoms): 9 to 10 s each on 8 vCPUs (AMD EPYC).", "search for the step's paths with the learned potential PET-MAD and D3(BJ) (130 atoms): 2,705 s on 16 vCPUs (Intel Xeon).", "r²SCAN+rVV10 relaxation, with the learned potential PET-MAD choosing the steps, 5 runs (126 to 130 atoms): 30 to 204 s each on 16 vCPUs (AMD EPYC, Intel Xeon).", "r²SCAN+rVV10 single point, with a search for lower electronic states, 8 runs (126 to 130 atoms): 41 to 115 s each on 16 vCPUs (AMD EPYC, Intel Xeon, Intel Xeon 6975P-C).", "r²SCAN+rVV10 relaxation of a molecule in the DFT code, with the learned potential PET-MAD choosing the steps, 3 runs (4 atoms): 23 to 50 s each on 8 vCPUs (Intel Xeon).", "r²SCAN+rVV10 single point of a molecule in the DFT code, with a search for lower electronic states, 5 runs (4 atoms): 25 to 59 s each on 8 vCPUs (AMD EPYC 9755, Intel Xeon).", "r²SCAN+rVV10 search for saddles and their ends in the DFT code, with the learned potential PET-MAD choosing the steps (130 atoms): 538 s on 16 vCPUs (AMD EPYC).", "rev-vdW-DF2 single point of a molecule in the DFT code, with a search for lower electronic states, 4 runs (4 atoms): 19 to 78 s each on 8 vCPUs (AMD EPYC 9755, Intel Xeon).", "RPBE single point of a molecule in the DFT code, with a search for lower electronic states, 4 runs (4 atoms): 9 to 20 s each on 8 vCPUs (AMD EPYC 9755, Intel Xeon).", "HSE06-D3(BJ) single point of a molecule in the DFT code, with a search for lower electronic states, 3 runs (4 atoms): 52 to 57 s each on 8 vCPUs (AMD EPYC 9755, Intel Xeon).", "ωB97M-V single point of a molecule in the DFT code, with a search for lower electronic states, 3 runs (4 atoms): 87 to 287 s each on 8 vCPUs (Intel Xeon).", "rev-vdW-DF2 single point, with a search for lower electronic states, 3 runs (126 atoms): 29 to 78 s each on 16 vCPUs (AMD EPYC, Intel Xeon).", "RPBE single point, with a search for lower electronic states, 3 runs (126 atoms): 22 to 51 s each on 16 vCPUs (AMD EPYC, Intel Xeon).", "HSE06-D3(BJ) single point, with a search for lower electronic states, 2 runs (126 atoms): 12 to 16 s each on one H200.", "ωB97M-V single point, with a search for lower electronic states (126 atoms): 22 s on one H100.", "rev-vdW-DF2 single points on 4 structures in the DFT code, with a search for lower electronic states (130 atoms): 152 s on 16 vCPUs (AMD EPYC).", "RPBE single points on 4 structures in the DFT code, with a search for lower electronic states (130 atoms): 193 s on 16 vCPUs (AMD EPYC).", "HSE06-D3(BJ) single points on 4 structures in the DFT code, with a search for lower electronic states (130 atoms): 58 s on one H100.", "ωB97M-V single points on 4 structures in the DFT code, with a search for lower electronic states (130 atoms): 118 s on one H100.", "r²SCAN+rVV10 force constants by finite differences in the DFT code, 5 runs (126 to 130 atoms): 279 to 1,117 s each on 16 vCPUs (AMD EPYC, Intel Xeon).", "r²SCAN+rVV10 force constants by finite differences in the DFT code, 2 runs (4 atoms): 110 to 140 s each on 8 vCPUs (Intel Xeon).", "search for bound states with the learned potential PET-MAD and D3(BJ) (130 atoms): 303 s on 16 vCPUs (Intel Xeon).", "ωB97M-V single point, with a search for lower electronic states (126 atoms): 25 s on one H200.", "search for low forms with the learned potential PET-MAD and D3(BJ) (126 atoms): 956 s on 16 vCPUs (Intel Xeon).", "HSE06-D3(BJ) single point, with a search for lower electronic states (126 atoms): 341 s on 16 vCPUs (Intel Xeon).", "ωB97M-V single point, with a search for lower electronic states (126 atoms): 638 s on 16 vCPUs (AMD EPYC).", "r²SCAN+rVV10 relaxation of a molecule in the DFT code, with the learned potential OrbMol-v2 choosing the steps, 2 runs (4 atoms): 17 to 18 s each on 16 vCPUs (AMD EPYC).", "HSE06-D3(BJ) single point of a molecule in the DFT code, with a search for lower electronic states (4 atoms): 9 s on one H100.", "ωB97M-V single point of a molecule in the DFT code, with a search for lower electronic states (4 atoms): 12 s on one H100."]}